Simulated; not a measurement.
{"formula": "Ba3Ga2N4", "space_group": "Pnna", "property": "Seebeck coefficient against doping and temperature", "of": {"carriers": "electrons"}, "method": {"name": "Boltzmann equation at a constant relaxation time, on r²SCAN's bands with spin–orbit coupling", "program": "The DFT code and BoltzTraP2 26.3.1", "known_error": "In our only tests with gaps over 1 eV in r²SCAN, on three oxides and TiCoSb, whose gaps reach 2.2 eV, it fell short of all 14 measured coefficients, typically by a third. Our checks add no k-points between the lines that a note describes, so a value can occasionally be off by several times what they show, above all where many bands cross near an edge, as in a supercell."}, "notes": ["Each mass is that of one parabolic band with as many electrons and the same conductivity or Seebeck coefficient.", "The values without an axis are for grains of all orientations side by side.", "While one sign of carrier conducts, the coefficient depends on how the relaxation time changes with energy, and not on its length. The second set of values has scattering in proportion to the density of states, which in doped crystals missed measurements by more, nearly always falling short, and sometimes had the wrong sign.", "The highest power factor is sought among the dopings of 10¹⁷ to 10²¹ per cm³ that give the coefficient the carriers' own sign, and leave the Fermi level within 0.5 eV of the gap.", "Doping only moves the Fermi level in the static crystal's bands, which is crude at 10²¹ per cm³. Phonon drag and polarons are left out, and whether the crystal can be so doped or so heated isn't calculated.", "The remaining notes are on the crystal's structure and ground state.", "The gap in r²SCAN is typically 20 to 30% too narrow, by our tests."], "caution": "Some of these results are doubtful; see the notes after them.", "structure": {"cell": {"a": 6.209, "b": 10.491, "c": 10.063}, "sites": [["Ba", "4c", 0.25, 0, 0.094], ["Ba", "8e", 0.1103, 0.1557, 0.413], ["Ga", "4c", 0.25, 0, 0.7701], ["Ga", "4d", 0.6638, 0.25, 0.25], ["N", "8e", 0.0217, 0.0963, 0.6716], ["N", "8e", 0.1406, 0.647, 0.6282]], "relaxed_in": "r²SCAN", "starting_structure": "a measured one from the Crystallography Open Database"}, "values": {"net_doping_per_cm3": [1e+18, 1e+19, 1e+20, 1e+21], "seebeck_coefficient_microvolt_per_K": {"300 K": [-384, -196, -62, null], "600 K": [-478, -283, -116, -19], "900 K": [-536, -340, -160, -40]}, "seebeck_coefficient_with_scattering_by_density_of_states_microvolt_per_K": {"300 K": [-333, -149, -29, null], "600 K": [-420, -226, -63, 53], "900 K": [-472, -276, -97, 40]}, "seebeck_coefficient_by_axis_microvolt_per_K": {"a": {"300 K": [-382, -194, -61, null], "600 K": [-475, -281, -114, -26], "900 K": [-534, -338, -159, -46]}, "b": {"300 K": [-386, -198, -65, null], "600 K": [-482, -288, -122, -23], "900 K": [-542, -346, -166, -45]}, "c": {"300 K": [-382, -193, -58, null], "600 K": [-472, -278, -108, -1], "900 K": [-526, -330, -148, -25]}}, "conductivity_over_relaxation_time_1e18_per_ohm_m_s": {"300 K": [0.066, 0.65, 5.6, null], "600 K": [0.06, 0.59, 5.2, 22], "900 K": [0.052, 0.51, 4.5, 19]}, "conductivity_over_relaxation_time_by_axis_1e18_per_ohm_m_s": {"a": {"300 K": [0.039, 0.38, 3.2, null], "600 K": [0.035, 0.34, 3.0, 13], "900 K": [0.03, 0.3, 2.6, 11]}, "b": {"300 K": [0.093, 0.92, 8.3, null], "600 K": [0.087, 0.86, 7.8, 37], "900 K": [0.077, 0.76, 6.9, 32]}, "c": {"300 K": [0.066, 0.64, 5.3, null], "600 K": [0.058, 0.57, 4.8, 15], "900 K": [0.049, 0.48, 4.1, 14]}}, "fermi_level_above_the_conduction_band_bottom_eV": {"300 K": [-0.05, 0.02, 0.16, null], "600 K": [-0.16, -0.03, 0.14, 0.48], "900 K": [-0.29, -0.11, 0.11, 0.43]}, "conductivity_mass_in_electron_masses": {"300 K": [0.43, 0.43, 0.5, null], "600 K": [0.47, 0.48, 0.54, 1.3], "900 K": [0.54, 0.55, 0.62, 1.5]}, "seebeck_mass_in_electron_masses": {"300 K": [0.43, 0.43, 0.46, null], "600 K": [0.44, 0.45, 0.46, 0.31], "900 K": [0.46, 0.46, 0.48, 0.45]}, "highest_power_factor_over_relaxation_time_1e10_W_per_m_K2_s": {"300 K": 2.7, "600 K": 7.2, "900 K": 12}, "doping_at_that_power_factor_per_cm3": {"300 K": 2e+19, "600 K": 7e+19, "900 K": 1e+20}, "seebeck_coefficient_at_that_power_factor_microvolt_per_K": {"300 K": -134, "600 K": -142, "900 K": -157}, "gap_of_these_bands_eV": 2.03}, "ground_state": {"method": "r²SCAN", "program": "dft", "energy_above_hull_meV_per_atom": 0, "magnetic_order": "none"}, "notes_on_the_results": {"notes": ["The bands have a gap of 2.03 eV, against a gap of 2.03 eV without spin–orbit coupling.", "Within 0.3 eV of their bottom, the conduction bands have minima at Γ (one valley).", "The sums count the calculated bands' states within 1.2 eV of the band edges, with BoltzTraP2's limit on the Fermi function's argument (fd._FD_XMAX) set to 60. For the second set, our script finds the mean squared velocity at each energy in bins of 0.005 meV, on up to eight randomly shifted k-meshes.", "BoltzTraP2 interpolated the bands from 450 k-points that symmetry leaves distinct, and misses further points near the edges by about 2 meV. The crystal's lattice planes lie up to 10.5 Å apart, so each k-point near a band edge was put on a line of 16 across the zone, at right angles to those planes. As a check, the sums were repeated with lines of half as many, and with a Fourier series that is smoother from one line to the next, each time with other random shifts. That changes the given tables of Seebeck coefficients and conductivities by 3% or less, with a coefficient's size taken as at least 86 μV/K and at most 500.", "A null Seebeck coefficient at one doping is where the Fermi level would lie over 0.5 eV beyond the gap, which wasn't calculated."]}, "run_times": {"this_property": ["r²SCAN+SOC single point with band energies, 3 runs (36 atoms, 16 k-points): from 44 s (bands at 18 k-points) to 2.3 min (bands at 78 k-points) on 16 vCPUs (AMD EPYC), summing to 4.9 min.", "r²SCAN+SOC single point with band energies, 3 runs (36 atoms, 16 k-points, bands at 114 k-points): 5.5 to 13 min each on 16 vCPUs (Intel Xeon), summing to 26 min.", "BoltzTraP2, band interpolation and Boltzmann transport, 3 runs (36 atoms, 30 bands): from 19 s (238 irreducible k-points) to 21 s (450 irreducible k-points) on 4 vCPUs (AMD EPYC), summing to 61 s.", "BoltzTraP2, band interpolation and search for valleys (36 atoms, 30 bands, 114 irreducible k-points): 2 s on 4 vCPUs (Intel Xeon).", "Together these used 8.3 vCPU-hours."]}}